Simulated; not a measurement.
{"formula": "Co2Zn3Ga7", "space_group": "C2/c", "property": "orbital make-up of the electronic states", "method": {"name": "r²SCAN, with Löwdin's projections of the states", "program": "our DFT code", "known_error": "In our tests on 61 crystals, our DFT code and VASP agreed within 0.05 eV on a centre and 1 point on a share nine times in ten, but another choice of orbitals often changes a share by 10 to 60% of itself, and typically moves a centre by 0.1 eV, or by 0.3 for an early metal's d and 0.7 for a metal's p."}, "notes": ["Our DFT code projects the states on free atoms' orbitals, made orthogonal by Löwdin's method, and our own script averages over energy, so counts and shares are approximate.", "A shell's centre is the mean energy of the middle 80% of its filled states, over all its element's atoms, and its marks are the means around their 10% and 90% points. Its count includes its share of the bonds, so a formally empty shell has one too.", "In our tests against measurement (in arXiv:1505.05245 and arXiv:2007.11150), r²SCAN put the d states of Zn and Cd 1.6 to 3.2 eV too high.", "Energies are from the Fermi level, and states are counted down to −12 eV, or −17 for Zn 3d, Ga 4s and Ga 4p. A shell may have gaps between its marks, so its centre is a mean and needn't be a level. Weight in a distant band can pull a mark far out, and the centre too.", "Densities of states are of both spins, and are converged to about 5%, except beside narrow peaks and in dips. Those at the Fermi level are averaged over about 0.1 eV, so beside a steep edge they take in its tail.", "The rest of the states lies in shells that aren't named, such as most elements' outer s, or in no orbital, as between the atoms. Most metals' empty p shells aren't projected on, so their neighbours' counts and shares take in part of that weight.", "The remaining notes are on the crystal's structure and ground state.", "r²SCAN puts the magnetic metals Cr, Fe and Co too low in energy beside many of their compounds, so one that has been made can seem unstable, most of all where that element is among its competing phases."], "structure": {"cell": {"a": 8.8, "b": 9.003, "c": 9.621, "beta": 90.98}, "sites": [["Co", "8f", 0.2452, 0.2387, 0.3512], ["Zn", "4e", 0, 0.7631, 0.25], ["Zn", "8f", 0.2473, 0.0277, 0.777], ["Ga", "4e", 0, 0.2553, 0.25], ["Ga", "8f", 0.0698, 0.1175, 0.5054], ["Ga", "8f", 0.119, 0.4304, 0.4909], ["Ga", "8f", 0.2435, 0.3095, 0.8902]], "relaxed_in": "r²SCAN", "starting_structure": "a guess, made by putting other elements into another crystal's structure, and relaxing or resizing it with learned potentials"}, "values": {"filled_shells": {"Co 3d": {"electrons_per_atom": 8.1, "centre_eV": -2.11, "lower_mark_eV": -3.8, "upper_mark_eV": -0.9}, "Zn 3d": {"electrons_per_atom": 10.0, "centre_eV": -7.76, "lower_mark_eV": -8.1, "upper_mark_eV": -7.3}, "Ga 4s": {"electrons_per_atom": 1.2, "centre_eV": -6.78, "lower_mark_eV": -10.4, "upper_mark_eV": -2.6}, "Ga 4p": {"electrons_per_atom": 2.3, "centre_eV": -4.1, "lower_mark_eV": -8.9, "upper_mark_eV": -1.1}}, "states_at_the_fermi_level_per_eV_per_atom": 0.36, "mean_states_per_eV_per_atom_in_ranges_from_the_fermi_level": {"−1.5 to 0 eV": 0.38, "−0.3 to 0 eV": 0.37, "0 to 0.3 eV": 0.35, "0 to 1.5 eV": 0.35}, "shares_at_the_fermi_level_percent": {"Co 3d": 42, "Ga 4p": 42, "Ga 4s": 7, "the rest": 8}, "states_at_the_fermi_level_per_eV_per_atom_of_its_element": {"Co 3d": 0.9, "Zn 3d": 0.007, "Ga 4s": 0.043, "Ga 4p": 0.25}}, "ground_state": {"method": "r²SCAN", "program": "our DFT code", "energy_above_hull_meV_per_atom": 38, "magnetic_order": "none"}, "notes_on_the_results": {"notes": ["Within 1.5 eV of the Fermi level the density of states, per eV and atom and averaged over about 0.1 eV, is highest (1.11) at the lower end of that range. Within 1.5 eV of the Fermi level it is lowest (0.18) at −0.75 eV."]}, "run_times": {"this_property": ["Our DFT code, r²SCAN single point with density of states (24 atoms, 144 k-points, 847-point k-mesh for the density of states): 2.5 min on 16 vCPUs (Intel Xeon)."]}}